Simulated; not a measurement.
{"material": "amorphous SiO₂/largely crystalline HfO₂ with an oxide layer of 75% Ce and 25% V", "family": "dipole layers between amorphous silica and largely crystalline hafnia", "design": {"dopant": "V", "codopant": "Ce", "share": 75}, "added_cations_1e14_per_cm2": {"Ce": 5.44, "V": 1.81}, "method": "Learned potentials made this structure. NEP89 quenched the two films, and PET-MAD relaxed them, and then, with every mass set to 25 u, melted the middle of the stack at 5000 K, held it at 3200 K for 4.5 ps, cooled it to 1400 K in 9 ps and then to 100 K, and relaxed it. r²SCAN at 500 eV (PAW, Γ point, dipole correction) then relaxed it for up to 12 steps, towards 0.12 eV/Å. Atoms tagged 0 stayed where the potentials put them, and those tagged 2 moved as one body. The undoped stacks' and crystalline oxides' values were calculated beforehand in the DFT code, with the same PAW files. A threshold shift is the vacuum step of a blank, which is the same stack with a layer of HfO₂, less this stack's.", "check_against_measurements": "This method missed its check: for six elements, differences between mean shifts were 0.32 V off, where 0.25 was allowed and predicting no change gives 0.44. That supports a large change's direction, and not its size. The other quantities are unchecked. No measured shift was compared for Ce. No measured shift was compared for V.", "limits": "There is no silicon channel, gate metal or fixed charge, and the layer was put at the interface by hand. The potentials have no explicit long-range electrostatics. PET-MAD's energies favour large dipoles more than r²SCAN's do, so it probably exaggerates differences between layers. The slab's free faces can set its gap. The melt's height is fixed by an assumed volume for each oxide, which the added thickness mostly repeats.", "note": "This is one small glass. Its step scatters from glass to glass by 0.6 to 1.2 V, depending on the layer, so only the mean of many is a prediction. A state's shares are as the DFT code divides it among the atoms, and another division would give other shares.", "zero_of_the_shifts": "The blank only adds HfO₂ to HfO₂, which should shift nothing, yet its vacuum step lies 0.26 ± 0.05 V from that of the stack with no layer, for an unknown cause. So the zero of these shifts is unsure by about that much, and those from the blank were mostly more negative than the measured ones.", "threshold_shift_of_all_cells_V": {"mean": -0.461, "standard_error": 0.061, "cells": 122, "mean_from_the_stack_with_no_layer": -0.198}, "r2SCAN": {"vacuum_step_hafnia_less_silica_eV": -0.275, "slab_gap_eV": 1.248, "highest_filled_state_shares": {"Si": 0.0, "O": 0.95, "Hf": 0.04, "Ce": 0.01, "V": 0.0}, "lowest_empty_state_shares": {"Si": 0.0, "O": 0.03, "Hf": 0.0, "Ce": 0.96, "V": 0.0}, "threshold_shift_V": -1.591, "largest_force_left_eV_per_angstrom": 0.11, "dopants": {"Ce": {"effective_coordination_number": 4.9, "oxygen_bond_angstrom": 2.232, "share_of_its_oxygens_on_Si": 0.56, "share_of_its_oxygens_on_Hf": 0.2}, "V": {"effective_coordination_number": 3.94, "oxygen_bond_angstrom": 1.721, "share_of_its_oxygens_on_Si": 0.12, "share_of_its_oxygens_on_Hf": 0.38}}, "Si_O_Si_bridges": 40, "oxygens_on_one_Si": 16, "O_O_bonds": 0}, "structure_from_the_learned_potentials": {"cell_angstrom": [10.5, 10.5, 30.0], "elements": "Si O O O O Si O Si O O O O O O O O Si O O O O Si Si O Si Si Si Si O O O O O O O O O Si O O O Si Si O O O Si O Si Si Si Si O O Si O O O O O O O Si Si O O Si Si O Si O O O O O O O Hf O O O O O O Hf Hf Hf Hf Hf Hf Hf O O Hf Hf Hf Hf Hf Hf Hf Hf Hf Hf O O O O O Hf O O O Hf O O Hf O O O O O O O O O O O O O Hf O O Hf O O O O O Hf O O O O O O O O O O O Ce O O O O Ce O Ce Ce O Ce O O Ce O V O O V", "tags": "0000011001100101111111111000100010000001101111100111010010010100111111102211121211121211122221211111122122122111212211122212221222112222111221121111111111111111111111111", "positions_angstrom": [[9.438, 1.567, 7.508], [3.667, 6.087, 7.667], [10.252, 8.343, 5.887], [7.912, 2.169, 7.66], [0.241, 3.894, 8.789], [2.17, 1.8, 14.118], [2.644, 8.575, 14.384], [0.986, 3.529, 7.415], [6.335, 0.138, 7.422], [6.606, 5.116, 11.34], [6.772, 10.153, 11.454], [3.45, 8.221, 9.19], [4.907, 9.695, 5.53], [1.168, 2.682, 10.794], [9.073, 8.654, 8.386], [0.504, 1.878, 13.825], [10.169, 0.685, 13.006], [4.508, 0.553, 10.987], [2.025, 7.642, 11.696], [7.339, 8.901, 13.732], [2.074, 8.541, 16.909], [6.323, 6.636, 10.858], [8.108, 9.988, 14.681], [5.25, 4.829, 17.164], [10.023, 4.882, 9.878], [6.342, 1.71, 7.777], [2.511, 9.424, 8.6], [1.383, 8.343, 6.09], [10.486, 6.803, 13.213], [2.467, 2.821, 7.538], [5.47, 8.047, 7.47], [5.261, 2.635, 6.961], [2.752, 0.717, 15.189], [9.355, 0.16, 6.727], [1.267, 4.969, 6.741], [10.402, 2.577, 6.652], [9.43, 6.233, 9.127], [3.481, 10.419, 5.942], [10.253, 1.352, 8.901], [2.131, 10.346, 9.873], [5.317, 6.442, 9.61], [2.72, 5.62, 6.42], [7.093, 1.614, 16.488], [9.22, 3.566, 10.504], [6.022, 1.668, 9.366], [5.737, 7.655, 11.979], [7.238, 4.156, 14.525], [7.583, 8.795, 6.142], [6.082, 9.27, 6.607], [6.067, 1.018, 10.901], [6.178, 9.108, 12.626], [9.032, 7.69, 9.67], [2.229, 6.995, 5.657], [10.096, 8.063, 10.815], [9.071, 9.065, 6.798], [2.196, 9.582, 5.372], [6.995, 0.22, 15.609], [1.453, 8.596, 7.696], [3.56, 4.339, 5.754], [7.581, 7.489, 10.308], [3.37, 10.364, 7.582], [2.379, 3.374, 14.468], [4.518, 7.212, 8.479], [3.714, 2.834, 6.441], [9.771, 1.109, 11.482], [7.2, 6.245, 18.95], [0.532, 7.058, 11.712], [5.857, 3.764, 11.945], [0.612, 9.865, 13.107], [10.178, 2.187, 10.364], [4.832, 9.633, 13.351], [3.457, 1.497, 5.511], [0.224, 9.873, 22.602], [3.728, 2.099, 22.81], [2.102, 2.754, 17.228], [1.19, 5.79, 15.301], [5.459, 8.744, 20.93], [7.226, 0.626, 24.191], [5.409, 3.518, 20.966], [7.222, 9.872, 22.604], [3.685, 3.689, 18.997], [5.486, 6.028, 20.755], [1.967, 3.528, 20.967], [5.474, 7.033, 24.622], [7.191, 4.814, 20.493], [3.726, 0.625, 24.189], [9.105, 2.235, 19.14], [7.233, 10.026, 20.556], [2.156, 7.608, 18.919], [1.975, 8.464, 23.086], [8.975, 3.217, 23.106], [8.973, 4.591, 24.575], [1.976, 1.776, 24.626], [8.873, 7.422, 19.366], [5.475, 8.463, 23.086], [0.28, 10.039, 20.408], [1.925, 2.228, 19.274], [5.3, 2.391, 19.134], [5.546, 7.481, 19.218], [3.662, 5.019, 20.513], [3.721, 10.183, 20.437], [7.224, 5.883, 24.201], [3.724, 5.884, 24.2], [0.181, 8.449, 19.056], [8.974, 7.032, 24.621], [5.473, 9.838, 24.553], [7.019, 5.608, 15.253], [1.973, 4.591, 24.575], [5.476, 3.215, 23.107], [5.684, 0.781, 20.35], [8.841, 0.724, 20.453], [0.324, 0.93, 18.93], [0.224, 5.882, 24.199], [1.796, 6.071, 20.421], [3.723, 4.623, 22.621], [0.226, 0.626, 24.189], [8.355, 1.481, 17.475], [1.961, 0.738, 20.805], [2.082, 8.745, 20.789], [0.224, 4.624, 22.62], [5.474, 4.591, 24.575], [7.225, 4.625, 22.62], [9.351, 9.308, 15.434], [0.225, 2.101, 22.811], [8.978, 9.836, 24.554], [1.974, 7.032, 24.619], [2.714, 1.305, 12.648], [3.725, 7.347, 22.804], [0.224, 7.346, 22.803], [8.975, 8.462, 23.086], [9.72, 6.971, 16.51], [8.98, 3.485, 20.972], [1.977, 3.215, 23.106], [8.976, 1.775, 24.628], [7.224, 7.346, 22.803], [7.227, 2.101, 22.812], [5.692, 1.717, 17.28], [9.981, 4.21, 16.206], [0.148, 4.851, 20.517], [5.478, 1.776, 24.628], [1.976, 9.838, 24.554], [9.919, 5.754, 18.709], [8.982, 8.738, 20.99], [3.72, 9.872, 22.601], [4.183, 6.054, 15.257], [5.942, 3.976, 13.543], [6.606, 2.313, 11.712], [8.926, 6.071, 20.892], [0.222, 3.447, 19.056], [3.843, 8.932, 18.83], [2.85, 9.509, 12.323], [8.731, 0.629, 13.715], [4.382, 3.574, 11.283], [7.222, 3.276, 19.121], [3.631, 1.118, 18.983], [3.728, 9.442, 16.046], [7.269, 2.907, 15.531], [3.089, 2.043, 10.454], [0.184, 4.45, 14.044], [0.45, 5.518, 11.062], [3.03, 4.328, 16.554], [1.693, 5.852, 17.687], [3.827, 6.416, 18.975], [0.573, 8.138, 15.029], [8.644, 4.222, 13.702], [0.022, 5.598, 17.024], [7.294, 8.793, 18.995], [5.482, 7.674, 16.995], [5.57, 6.122, 16.158]]}, "structure_after_r2SCAN": {"cell_angstrom": [10.5, 10.5, 30.0], "elements": "Si O O O O Si O Si O O O O O O O O Si O O O O Si Si O Si Si Si Si O O O O O O O O O Si O O O Si Si O O O Si O Si Si Si Si O O Si O O O O O O O Si Si O O Si Si O Si O O O O O O O Hf O O O O O O Hf Hf Hf Hf Hf Hf Hf O O Hf Hf Hf Hf Hf Hf Hf Hf Hf Hf O O O O O Hf O O O Hf O O Hf O O O O O O O O O O O O O Hf O O Hf O O O O O Hf O O O O O O O O O O O Ce O O O O Ce O Ce Ce O Ce O O Ce O V O O V", "tags": "0000011001100101111111111000100010000001101111100111010010010100111111102211121211121211122221211111122122122111212211122212221222112222111221121111111111111111111111111", "positions_angstrom": [[9.438, 1.567, 7.508], [3.667, 6.087, 7.667], [10.252, 8.343, 5.887], [7.912, 2.169, 7.66], [0.241, 3.894, 8.789], [1.778, 1.974, 14.081], [2.349, 8.895, 14.619], [0.986, 3.529, 7.415], [6.335, 0.138, 7.422], [6.573, 5.076, 11.276], [6.6, 10.148, 11.373], [3.45, 8.221, 9.19], [4.907, 9.695, 5.53], [0.973, 2.673, 10.903], [9.073, 8.654, 8.386], [0.132, 1.975, 13.724], [9.824, 0.736, 12.971], [4.356, 0.694, 11.025], [1.868, 7.63, 11.96], [7.125, 8.943, 13.705], [1.356, 8.749, 16.968], [6.316, 6.604, 10.823], [7.766, 10.107, 14.656], [4.597, 4.96, 17.156], [9.986, 4.874, 9.864], [6.342, 1.71, 7.777], [2.511, 9.424, 8.6], [1.383, 8.343, 6.09], [10.112, 6.842, 13.167], [2.467, 2.821, 7.538], [5.47, 8.047, 7.47], [5.261, 2.635, 6.961], [2.292, 1.005, 15.281], [9.355, 0.16, 6.727], [1.267, 4.969, 6.741], [10.402, 2.577, 6.652], [9.43, 6.233, 9.127], [3.481, 10.419, 5.942], [10.253, 1.352, 8.901], [2.07, 10.344, 9.849], [5.33, 6.413, 9.568], [2.72, 5.62, 6.42], [6.489, 1.67, 16.392], [9.108, 3.58, 10.424], [5.998, 1.655, 9.356], [5.704, 7.591, 11.941], [6.676, 4.267, 14.497], [7.583, 8.795, 6.142], [6.082, 9.27, 6.607], [5.934, 1.061, 10.893], [6.03, 9.081, 12.528], [9.017, 7.688, 9.655], [2.229, 6.995, 5.657], [10.09, 8.089, 10.777], [9.071, 9.065, 6.798], [2.196, 9.582, 5.372], [6.553, 0.302, 15.482], [1.453, 8.596, 7.696], [3.56, 4.339, 5.754], [7.574, 7.472, 10.299], [3.37, 10.364, 7.582], [1.915, 3.56, 14.387], [4.518, 7.212, 8.479], [3.714, 2.834, 6.441], [9.498, 1.095, 11.411], [6.49, 6.371, 18.868], [0.385, 7.054, 11.762], [5.673, 3.804, 11.83], [0.262, 9.921, 13.138], [10.033, 2.177, 10.355], [4.629, 9.583, 13.144], [3.457, 1.497, 5.511], [-0.503, 10.049, 22.507], [3.001, 2.275, 22.716], [1.361, 2.956, 17.126], [0.694, 5.872, 15.284], [4.729, 8.904, 20.838], [6.5, 0.802, 24.096], [4.682, 3.652, 20.84], [6.496, 10.048, 22.509], [2.984, 3.787, 18.895], [4.775, 6.161, 20.677], [1.259, 3.682, 20.86], [4.748, 7.209, 24.527], [6.474, 4.943, 20.399], [2.999, 0.801, 24.095], [8.407, 2.384, 19.062], [6.506, 10.181, 20.472], [1.42, 7.736, 18.903], [1.248, 8.64, 22.992], [8.249, 3.393, 23.012], [8.246, 4.767, 24.481], [1.249, 1.952, 24.531], [8.142, 7.578, 19.309], [4.748, 8.639, 22.992], [-0.447, 10.199, 20.323], [1.214, 2.383, 19.162], [4.607, 2.508, 19.003], [4.845, 7.589, 19.159], [2.954, 5.132, 20.427], [3.01, 10.35, 20.356], [6.497, 6.059, 24.106], [2.998, 6.06, 24.106], [-0.549, 8.583, 19.014], [8.247, 7.208, 24.527], [4.747, 10.014, 24.459], [6.42, 5.692, 15.261], [1.246, 4.767, 24.48], [4.749, 3.391, 23.012], [4.935, 0.934, 20.243], [8.113, 0.875, 20.352], [-0.381, 1.074, 18.85], [-0.502, 6.058, 24.105], [1.064, 6.22, 20.358], [2.996, 4.799, 22.526], [-0.501, 0.802, 24.095], [7.749, 1.628, 17.376], [1.277, 0.906, 20.692], [1.382, 8.914, 20.693], [-0.503, 4.8, 22.525], [4.748, 4.767, 24.48], [6.498, 4.801, 22.526], [9.034, 9.524, 15.452], [-0.502, 2.278, 22.716], [8.251, 10.012, 24.46], [1.247, 7.208, 24.525], [2.47, 1.397, 12.709], [2.998, 7.523, 22.71], [-0.503, 7.522, 22.708], [8.248, 8.638, 22.992], [9.139, 7.083, 16.275], [8.254, 3.646, 20.859], [1.25, 3.391, 23.012], [8.249, 1.951, 24.534], [6.498, 7.522, 22.709], [6.5, 2.277, 22.717], [5.073, 1.628, 17.196], [9.394, 4.331, 16.122], [-0.576, 5.009, 20.429], [4.751, 1.952, 24.534], [1.249, 10.014, 24.46], [9.165, 5.913, 18.59], [8.242, 8.911, 20.902], [2.993, 10.048, 22.507], [3.611, 6.091, 15.155], [5.476, 4.103, 13.402], [6.439, 2.349, 11.737], [8.21, 6.224, 20.808], [-0.482, 3.606, 18.962], [3.167, 9.072, 18.74], [2.612, 9.582, 12.5], [8.371, 0.73, 13.652], [4.265, 3.626, 11.035], [6.496, 3.387, 19.011], [2.899, 1.191, 18.756], [3.101, 9.841, 16.474], [6.556, 3.0, 15.476], [2.895, 2.062, 10.455], [-0.325, 4.557, 14.008], [0.347, 5.511, 11.104], [2.384, 4.513, 16.513], [0.978, 6.015, 17.665], [3.1, 6.553, 18.918], [0.191, 8.258, 15.006], [8.113, 4.317, 13.73], [-0.649, 5.743, 16.956], [6.562, 8.933, 18.921], [4.769, 7.789, 16.946], [4.944, 6.229, 16.116]]}, "run_times": ["melt and quench of 2 cells with the learned potential PET-MAD, 64 runs (169 atoms): 2,076 to 7,426 s each on 4 vCPUs (AMD EPYC, Intel Xeon).", "r²SCAN relaxation, 126 runs (169 atoms): 527 to 4,284 s each on 16 vCPUs (AMD EPYC, Intel Xeon).", "HSE06 single point, 4 runs (169 atoms): 1,064 to 1,341 s each on 16 vCPUs (AMD EPYC, Intel Xeon).", "r²SCAN relaxation, with no result as it passed its time limit: 21,604 s on 16 vCPUs (Intel Xeon)."]}